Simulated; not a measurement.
{"formula": "Rb4MgF6", "space_group": "R-3c", "property": "band gap", "method": {"name": "HSE06, without phonons or spin–orbit coupling, but for the values that name the coupling", "program": "dft"}, "values": {"band_gap_eV": 7.72, "gap_type": "direct", "valence_top_at": "Γ", "conduction_bottom_at": "Γ", "least_direct_gap_eV": 7.72, "band_gap_with_spin_orbit_eV": 7.71}, "structure": {"cell": {"a": 10.404, "c": 13.243}, "sites": [["Rb", "6a", 0, 0, 0.25], ["Rb", "18e", 0.3623, 0, 0.25], ["Mg", "6b", 0, 0, 0], ["F", "36f", 0.0187, 0.1674, 0.4114]], "relaxed_in": "r²SCAN", "starting_structure": "a calculated one from the Alexandria database"}, "ground_state": {"method": "r²SCAN", "program": "dft", "energy_above_hull_meV_per_atom": 27, "band_gap_eV": 6.46, "magnetic_order": "none"}, "notes_on_the_results": {"notes": ["The gap with spin–orbit coupling is HSE06's, less the 0.01 eV that the coupling takes from the gap in r²SCAN on this structure."], "on_the_method": {"known_error": "In our tests on 19 halides to which it gave over 6 eV, HSE06 was 2 eV narrower than the measured gap on average."}}, "run_times": {"this_property": ["HSE06 single point with band energies (22 atoms, 3×3×3 k-mesh, bands at 4 k-points): 29 s on 16 vCPUs (AMD EPYC).", "r²SCAN+SOC single point with band energies (22 atoms, 3×3×3 k-mesh, with a search for the band edges over many further k-points): 12 s on 16 vCPUs (AMD EPYC).", "Together these used 11 vCPU-minutes.", "Of these, the runs added for a study of the band edges with spin–orbit coupling (methods run: r²SCAN+SOC) used 3.2 vCPU-minutes.", "A calculation may also rest on runs that weren't added for it."]}}